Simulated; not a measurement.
{"formula": "Rb2Li14Pb3O14", "space_group": "Immm", "property": "Bader charges", "method": {"name": "r²SCAN, with Bader's analysis of the density", "program": "our DFT code", "known_error": "In our tests on over 100 crystals, our DFT code's and VASP's mean charges of an element differed by 0.01 e in the median, and by about 0.3 e at most, in perchlorates, where our DFT code's match a calculation with all the electrons."}, "notes": ["Sites are numbered by element in the order of the structure's list, and are given only where an element's atoms differ by 0.05 e or more.", "A Bader charge is not an oxidation state: in a salt it's usually smaller, and in an alloy it also counts how the atoms share the space.", "Our own script averages the atoms' charges, and gives any maximum of the density on a bond between two like atoms of a non-metal or metalloid to those atoms.", "The values leave out spin–orbit coupling.", "The remaining notes are on the crystal's structure and ground state.", "The gap in r²SCAN is typically 20 to 30% too narrow, by our tests."], "structure": {"cell": {"a": 7.27, "b": 7.958, "c": 12.837}, "sites": [["Rb", "4e", 0.2671, 0, 0], ["Li", "4g", 0, 0.3421, 0], ["Li", "8l", 0, 0.3547, 0.2688], ["Li", "16o", 0.2273, 0.344, 0.1345], ["Pb", "2c", 0.5, 0.5, 0], ["Pb", "4i", 0, 0, 0.228], ["O", "4f", 0.2048, 0.5, 0], ["O", "8l", 0, 0.187, 0.3728], ["O", "8l", 0, 0.2184, 0.1289], ["O", "8m", 0.2915, 0, 0.2497]], "relaxed_in": "r²SCAN", "starting_structure": "a calculated one from the Materials Project"}, "values": {"mean_charges_e": {"Rb": 0.83, "Li": 0.88, "Pb": 2.02, "O": -1.43}, "charges_of_unlike_sites_e": {"O1": -1.48, "O2": -1.39, "O3": -1.45, "O4": -1.44}, "mean_basin_volumes_Å3": {"Rb": 25.2, "Li": 3.0, "Pb": 14.0, "O": 17.0}}, "ground_state": {"method": "r²SCAN", "program": "our DFT code", "energy_above_hull_meV_per_atom": 0, "magnetic_order": "none"}, "run_times": {"this_property": ["Our DFT code, r²SCAN single point with Bader charges (33 atoms, 5×5×5 k-mesh): 13 s on 16 vCPUs (AMD EPYC)."]}}